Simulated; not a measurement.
{"defect": "a dangling bond on Si, backed by two N and one O", "passivant": "Br", "place": "0.7 Å into the amorphous Si₃N₄ from interface 2, Si₃N₄ under SiO₂", "stack": "SiO₂ on Si₃N₄", "series": ["one dangling bond's passivants (at H93, a dangling bond on Si, backed by two N and one O) in a stack of SiO₂ on Si₃N₄, by the passivant", "Br on the dangling bonds in a stack of SiO₂ on Si₃N₄"], "model": "The clean cell has 264 atoms and is 11.3 × 11.3 Å in the plane. It repeats 14 Å of amorphous Si₃N₄ and 12 Å of amorphous SiO₂, with no vacuum. The two glasses are one small, fully bonded network, of about 2.8 g/cm³ in the nitride and 2.3 in the oxide. 7% of the nitride's atoms are H, which its band edges and permittivity leave out. The cell is one of 48 networks that were annealed by switching bonds under a model of springs, with 11 H atoms on chosen sorts of site. The learned potential PET-MAD relaxed the lowest, and r²SCAN chose among eight for a low energy, a clean gap and a usual density. The cell was aged until 47 anneals and pushes with PET-MAD proposed nothing that r²SCAN put 0.01 eV lower. r²SCAN then relaxed its atoms and its period. A real interface has many local structures, and this is only one.", "method": "Plane-wave PAW DFT in our DFT code, with waves that fade out about a cutoff of 510 eV and end at 561, the one k-point (¼, ¼, ¼) and 0.01 eV of Gaussian smearing. The meta-GGA r²SCAN and the screened hybrid HSE06 each relaxed all the atoms, at a fixed lattice. The learned potential PET-MAD, which knows no charge, relaxed 12 starts of the bare defect and 40 with the passivant, and proposed their forms. Rough neutral single points, and then the relaxed states' orbitals, suggested which charges could be stable with the Fermi level between about -1.6 and 5.1 eV on HSE06's scale below. No charge past ±4 was tried, nor past ±2 in a cell that differs from the clean one only by an O atom or an added H. r²SCAN relaxed the likeliest forms, and any that were built by rule, with the charge +1, 0, −1 or −2 when bare and 0 with the passivant. In each charge that the passivated one held, it also relaxed any new form among the lowest two that another learned potential found from those forms and 32 or more distortions. For the passivated defect that search had two rounds, whose starts and forms are counted together, repeats included. The second had more and other distortions, and handed up to twice as many forms to r²SCAN. HSE06 relaxed the lowest of them, and further starts. Each charge's lowest state was then solved again with a free spin and a search for lower electronic states. A charge counts only if it stays at the defect, and its periodic images are removed by this study's own solution of Komsa and Pasquarello's model for layered dielectrics. The single points are only of the charges that HSE06 holds. So small a cell can't show a shallow level. A layer's band edges are calculated apart, in the same functional on a k-mesh, and lined up by the potential at its inner atoms. They are the bulk material's, and lack a thin layer's confinement, though a monolayer's are those of the lone sheet. A crystal's have r²SCAN's shift from spin–orbit coupling, which nothing else has, and a glass's lie in the tails of its bands. No energy has vibrations or temperature.", "known_errors": "Against 10 measured activation energies of H₂'s reaction with dangling bonds and of the H's loss, with zero-point terms, HSE06 was 0.35 eV off on average (16% of their size). That missed our marks, but beat predicting no change between like cases. The others' mean misses were: HISS 0.36 eV (17%), r²SCAN 0.39 eV (18%). At the Si and Ge of a channel, its barriers counted from H₂ in the gas were on average 0.33 eV too low (21%), and its energies to free an H atom 0.48 eV too high (18%). Some of the measured barriers count from H₂ dissolved in the oxide, which could move that first error by 0.1 eV (6%) either way. Those are all in Si, SiGe, SiC or SiO₂, and no other material's, passivant's or step's energy was checked. r²SCAN's anharmonic X–H stretches were on average 2.6% from 12 measured ones, some of them on free surfaces. That failed our check, as it did no better between like cases than predicting no change. Against 10 measured levels of dangling bonds at Si and SiC under SiO₂, HSE06 was 0.58 eV off on average (28% of the gap). That failed our check, as it did no better between like cases than predicting no change. On Si its +1/0 levels were on average 0.31 eV too low (28%), and its 0/−1 levels 0.13 eV too high (12%). On SiC those of a C adatom over a second-layer C, which may not be the measured centre, were 2.01 eV too high (62%). Against 46 measured levels of main-group defects in bulk crystals, placed in the middle of such stacks' channels, HSE06 gave a value for 43, and was 0.13 eV off on average (7% of the gap). That missed our marks, but beat predicting no change between like cases. Against 24 measured levels of transition metals placed likewise, HSE06 was 0.18 eV off on average (13% of the gap). That passed our check. Against 9 measured levels in insulators, which are less surely assigned, HSE06 gave a value for 7, and was 0.54 eV off on average (8% of the insulator's calculated gap), mostly too low. That missed our marks, but beat predicting no change between like cases. Against 36 measured valence offsets at insulators, HSE06 was 0.73 eV off on average (36% of their size), mostly too low. That missed our marks, but beat predicting no change between like cases. HSE06's isotropic hyperfine couplings were a median of 22% from 9 measured ones. That missed our marks, but beat predicting no change between like cases. This stack's HSE06 barrier for holes from amorphous Si₃N₄ into amorphous SiO₂, as a mean over its interfaces, is 0.28 eV (11%) under one laboratory's measurement. At the nitride's K centre (a dangling bond on Si with three N behind it), HSE06 had the neutral's spin on that Si, as measured, at 6 of 6 sites, and the measured negative U at 2 of 6 sites (with no value at 1). The mean of its two levels was 1.22 eV too low (27% of the gap). This is no independent check. A 4×4 k-mesh moved r²SCAN's formation energies of seven defects by up to 0.03 eV (about 1%) in a stack on Si that is 12 Å wide, and a Si vacancy's by 0.18 eV (about 5%) in one of 11 Å. The search for forms had one round unless the method says two, and it can miss a lower one, above all in a glass. After one round, a harder search put some charge over 0.1 eV lower in r²SCAN in 18 of 70 random defects, by 0.55 eV on average (19% of those formation energies) and up to 1.3. After two, a third round did so in 8 of 50 others, by 0.47 eV on average (23% of those formation energies) and up to 1.0. A state with fewer than two unpaired electrons had our DFT code's light search for lower electronic states, and its standard one lowered none of 180 such states. In 139 defects, VASP's r²SCAN levels on the same structures differed by 0.02 eV on average (0.8% of the first layer's HSE06 gap). In 73 cases drawn at random, a wider search from another seed found a passivated form over 0.1 eV lower in r²SCAN for 21, by up to 3.44 eV (74% of its binding energy). In 69 cases, VASP's r²SCAN binding energy on the same structures differed by 0.03 eV on average (0.5%).", "notes": ["The stack was built round an H atom at this site, so a larger passivant may have less room than one that was there as the insulator grew.", "In each charge the search preferred forms in which the passivant stays as a cap on that atom. One with other bonds can be lower.", "Bare: In charge +1 it lies 1.9 Å into the amorphous Si₃N₄ from interface 2, Si₃N₄ under SiO₂.", "With the passivant: No other charge was run, as no form had an orbital at the defect that could take one in that range. This cell can't show a shallow level.", "With the passivant: The defect may have further levels in its own layer's wider gap, since a charge whose orbital lies in the bands of amorphous Si₃N₄ can't be kept on it here."], "conventions": "Edges, levels and orbitals count from each functional's own valence edge of amorphous Si₃N₄, where that layer comes nearest to the bare defect. A built-in field makes that edge vary with depth, which moves any energy that changes the charge. A binding energy is what it takes to remove the passivant, and a reaction energy is negative where passivation gives energy off. An energy at an edge or at mid-gap has the Fermi level there in amorphous Si₃N₄, and each defect in its lowest held charge. Atoms keep their numbers in the clean stack, added ones follow those, and z runs across the layers. Each near atom is at its periodic image nearest the defect, so a bond may cross the cell's edge. An IAO charge is an atom's charge in our DFT code's intrinsic atomic orbitals.", "band_edges_eV": {"HSE06": {"amorphous Si₃N₄": {"valence": 0.0, "conduction": 4.44}, "amorphous SiO₂": {"valence": -2.33, "conduction": 5.14}}, "HISS": {"amorphous Si₃N₄": {"valence": 0.0, "conduction": 5.27}, "amorphous SiO₂": {"valence": -2.54, "conduction": 6.0}}, "TASK": {"amorphous Si₃N₄": {"valence": 0.0, "conduction": 4.51}, "amorphous SiO₂": {"valence": -2.29, "conduction": 6.21}}, "r²SCAN": {"amorphous Si₃N₄": {"valence": 0.0, "conduction": 3.55}, "amorphous SiO₂": {"valence": -2.11, "conduction": 4.26}}}, "binding_energy_eV": {"against a free Br atom": {"with both in charge 0": {"HSE06": 3.16, "HISS": 3.21, "r²SCAN": 3.36}, "at the valence edge": {"HSE06": 1.12, "HISS": 0.82, "r²SCAN": 2.14}, "at mid-gap": {"HSE06": 3.16, "HISS": 3.21, "r²SCAN": 3.3}, "at the conduction edge": {"HSE06": 1.09, "HISS": 0.97, "r²SCAN": 1.53}}}, "reaction_energy_at_mid-gap_eV": {"exchanging atoms with Br₂ molecules": {"HSE06": -2.03, "HISS": -2.15, "r²SCAN": -2.15}, "from HBr, giving off 1/2 H₂": {"HSE06": -1.48, "HISS": -1.59, "r²SCAN": -1.62}}, "effect on the gap of amorphous Si₃N₄": {"bare, it has a deep level in the gap; with the passivant, it is neutral across the gap": ["HSE06", "HISS", "r²SCAN"]}, "lowest_held_charges_as_the_Fermi_level_rises_through_that_gap": {"bare": {"HSE06": ["+1", "0", "−1"], "HISS": ["+1", "0", "−1"], "TASK": ["+1", "0", "−1"], "r²SCAN": ["+1", "0", "−1"]}, "passivated": {"HSE06": ["0"], "HISS": ["0"], "r²SCAN": ["0"]}}, "charge_transition_levels_eV": {"bare": {"+1/0": {"HSE06": 2.04, "HISS": 2.4, "TASK": 1.44, "r²SCAN": 1.23}, "0/−1": {"HSE06": 2.37, "HISS": 3.03, "TASK": 1.94, "r²SCAN": 1.71}}, "passivated": "No deep level was found."}, "agreement_of_the_functionals": {"spread_of_the_binding_energy_at_mid-gap": "0.14 eV, or 4% of HSE06's binding energy", "all_give_the_reaction_with_the_elements_one_sign": true, "all_give_one_effect_on_the_gap": true}, "bare_at_mid-gap_in_HSE06": [{"charge": "0", "net_spin_moment_mu_B": 1, "atoms": [{"atom": "Si92", "bonds_angstrom": {"O260": 1.639, "N37": 1.697, "N3": 1.844}, "bond_angles_degrees": [88.9, 113.8, 115.3], "iao_charge": 1.2, "iao_charge_in_the_clean_stack": 1.37}], "largest_move_of_a_host_atom_angstrom": {"within 5 Å": 0.05, "beyond": 0.03}, "hirshfeld_spins": {"Si92": 0.62}, "hyperfine_couplings_MHz": [{"atom": "Si92", "isotope": "Si-29", "isotropic": -1103.6, "principal_values": [-1223.1, -1044.6, -1043.2]}, {"atom": "O260", "isotope": "O-17", "isotropic": -47.3, "principal_values": [-75.6, -33.8, -32.6]}, {"atom": "N37", "isotope": "N-14", "isotropic": 32.1, "principal_values": [28.9, 29.4, 37.9]}, {"atom": "N3", "isotope": "N-14", "isotropic": 22.9, "principal_values": [18.7, 18.8, 31.2]}], "localised_orbitals": [{"eV": 0.72, "spin": "up", "filling": 1.0, "share_on_the_near_atoms": 0.92, "largest_shares": {"Si92": 0.53, "N3": 0.11, "O260": 0.09, "N37": 0.08}}, {"eV": 3.75, "spin": "down", "filling": 0.0, "share_on_the_near_atoms": 0.9, "largest_shares": {"Si92": 0.54, "O260": 0.08}}], "included_correction_for_periodic_images_eV": 0.0}], "passivated_in_HSE06": [{"charge": "0", "net_spin_moment_mu_B": 0, "atoms": [{"atom": "Br265", "bonds_angstrom": {"Si92": 2.194}, "iao_charge": -0.18}, {"atom": "Si92", "bonds_angstrom": {"O260": 1.609, "N37": 1.671, "N3": 1.806, "Br265": 2.194}, "bond_angles_degrees": [91.8, 101.1, 103.9, 114.6, 116.7, 123.3], "iao_charge": 1.43, "iao_charge_in_the_clean_stack": 1.37}], "new_bonds_angstrom": {"Si92–Br265": 2.19}, "largest_move_of_a_host_atom_angstrom": {"within 5 Å": 0.34, "beyond": 0.13}, "included_correction_for_periodic_images_eV": 0.0, "near_atoms_angstrom": {"Br265": [-0.45, -0.45, -0.89], "Si92": [0.45, 0.45, 0.89], "N37": [-0.79, 1.37, 1.54], "N3": [0.19, -0.85, 2.11], "O260": [1.92, 1.11, 0.91], "Si172": [-1.3, -0.12, 2.36], "O258": [1.45, -2.41, 0.56], "O215": [0.24, 2.61, -1.68], "Si97": [1.56, -1.87, 2.11], "O203": [2.21, 0.99, -2.32], "Si101": [3.36, 0.29, 1.15], "Si187": [1.0, 1.88, -2.91], "O224": [-0.02, 0.78, -3.53], "N71": [2.91, -0.8, 2.37], "Si117": [-1.03, 2.21, 3.02], "Si170": [-0.02, -0.73, -4.13], "O241": [1.22, -1.66, -3.68], "H77": [0.7, 0.19, 4.28], "O234": [-1.34, -1.67, -3.82]}}], "run_times": ["r²SCAN relaxation in our DFT code, 13 runs (263 to 264 atoms): 37 to 195 s each on 16 vCPUs (AMD EPYC, Intel Xeon 6975P-C).", "search of the defect's forms with the learned potential PET-MAD, 3 runs (263 to 264 atoms): 244 to 337 s each on 16 vCPUs (AMD EPYC, Intel Xeon).", "r²SCAN single point with a search for lower states in our DFT code, 5 runs (263 to 264 atoms): 81 to 214 s each on 16 vCPUs (AMD EPYC, Intel Xeon).", "r²SCAN rough single points on the proposed forms in our DFT code, 2 runs (263 to 264 atoms): 54 to 185 s each on 16 vCPUs (AMD EPYC, Intel Xeon).", "HSE06 relaxation in our DFT code, 2 runs (263 to 264 atoms): 22 to 40 s each on one H200.", "HSE06 single point with a search for lower states in our DFT code, 3 runs (263 to 264 atoms): 28 to 40 s each on one H200.", "HSE06 relaxation in our DFT code, 4 runs (263 to 264 atoms): 174 to 360 s each on 16 vCPUs (AMD EPYC).", "HSE06 single point with a search for lower states in our DFT code (263 atoms): 30 s on one H100.", "HISS single point with a search for lower states in our DFT code, 4 runs (263 to 264 atoms): 47 to 62 s each on one H200.", "TASK single point with a search for lower states in our DFT code, 4 runs (263 to 264 atoms): 85 to 276 s each on 16 vCPUs (AMD EPYC).", "relaxations with a learned potential, and not DFT, 2 runs (264 atoms): 7 to 14 s each on one shared H100.", "HSE06 single point with a search for lower states in our DFT code (264 atoms): 705 s on 32 vCPUs (AMD EPYC).", "HISS single point with a search for lower states in our DFT code (264 atoms): 789 s on 32 vCPUs (Intel Xeon)."]}